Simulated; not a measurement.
{"property": "adsorption energy", "adsorbate": "TaCl5", "adsorbate_name": "tantalum pentachloride", "adsorbate_formula": "Cl5Ta", "surface": "bare Cu₂O(111)", "series": ["Adsorption of compounds of Ta on bare Cu₂O(111), changing the ligands", "Adsorption of the compounds MCl5 on bare Cu₂O(111), changing the central atom M", "Adsorption of TaCl5 on bare oxides, changing the oxide"], "definition": "The energy of the slab with one adsorbate, less those of the relaxed clean slab and the free adsorbate, so that a negative one means binding. It has no zero-point, thermal or spin–orbit term.", "method": "Plane-wave PAW DFT, with a dipole correction and Gaussian smearing of 0.01 eV, extrapolated to none. r²SCAN+rVV10 relaxed the slabs at a cutoff of 570 eV with the Γ point. rev-vdW-DF2, RPBE-D3, HSE06-D3 and ωB97M-V are self-consistent single points on those structures, at 510 eV (570 for ωB97M-V). D3 is the dftd3 library's, with zero damping for RPBE and Becke–Johnson damping for HSE06. The free adsorbate is in a box, at Γ. The DFT code's cutoffs are the middle of a smooth edge, and its single points have its search for lower electronic states. The slab's runs have no spin, and that with the adsorbate was tested for a magnetic state.", "slab": "The slab was cut from the bulk crystal, with 4 trilayers, of which the lowest 2 are held. Its back is bare and relaxed. Its cell has 32 O and 64 Cu, and one adsorbate on one side, which is 0.81 per nm².", "search": "The learned potential PET-MAD with D3 and another learned potential proposed poses from 208 starts and 48 further moves. DFT took a few steps in 10 trials, and went on to relax 3. The search was for the whole molecule, and didn't look for its reactions, whose products may lie much lower. Starts were put in contact, so a barrier may lie between the gas and a structure here.", "known_errors": "Against 25 measured energies of small molecules on bare MgO, TiO₂ and ZnO, r²SCAN+rVV10 passed our check. It missed them by 0.12 eV on average (20% of their mean), always binding too strongly, and changes between like cases by 0.08 eV (23%). The other methods' errors in the energies were 9% in rev-vdW-DF2, 17% in RPBE-D3, 24% in HSE06-D3 and 19% in ωB97M-V. None of those adsorbates had Cl or Ta, so this case counts as unchecked. In 76 adsorptions of molecules on silicon and, less often, its oxide and nitride, mostly weak ones, the mean differences from our values corrected to CCSD(T) were 8% (0.05 eV) for r²SCAN+rVV10, 10% for rev-vdW-DF2, 12% for ωB97M-V, 15% for RPBE-D3 and 17% for HSE06-D3. In 70 random cases, two searches that were at least as thorough as this one differed by over 0.05 eV in five (by up to 1.2 eV, or about 50%), and in a sixth only one of them found a minimum with the molecule whole. So a lower structure is missed in a few per cent or more. In 25 cases, 1.3 to 2 times the area moved the energy by 0.02 eV on average (1%), and 0.19 at most. In 27 cases on nine crystalline faces, a slab half as thick again moved it by 0.01 eV on average (1%) and 0.08 at most, but on rutile TiO₂(110) the thickness moved it by up to 0.3 eV (12%).", "notes": ["This is the stoichiometric face, whose singly bonded Cu have sunk sideways, 1.6 Å from their sites, and move easily. A face without them may be more stable, and wasn't tried.", "The energies here count from a higher, metastable form."], "doubts": ["Some of these results are doubtful; see the notes after them."], "adsorption_energy_eV": {"r²SCAN+rVV10": -3.5, "rev-vdW-DF2": -3.01, "RPBE-D3": -3.0, "HSE06-D3": -3.93, "ωB97M-V": -3.67}, "agreement": "The 5 functionals agree on the sign. They span 0.93 eV, or 27% of r²SCAN+rVV10's value.", "log10_of_the_desorption_rate_per_s": {"about": "Only an estimate, which takes the binding energy for the barrier. Its prefactor of 1e16 per second is assumed, and could be off by two or three powers of ten. Each 0.1 eV of error in the energy is about another, and r²SCAN+rVV10 mostly binds too strongly, so the true rate is probably higher, and may lie outside the range. A reaction may come first.", "150 °C": {"r²SCAN+rVV10": -26, "range_over_the_functionals": [-31, -20]}, "300 °C": {"r²SCAN+rVV10": -15, "range_over_the_functionals": [-19, -10]}}, "in_r²SCAN+rVV10": {"geometry": {"about": "A bond here is a distance within 0.4 Å of the sum of two covalent radii, or 0.3 Å with H.", "binding": "Its Ta is bonded to 1 O of the surface; 3 of its Cl are each bonded to 1 Cu of the surface.", "bonds_to_the_surface": {"adsorbate Ta (which had bonds to 5 Cl) to surface O (which had bonds to 3 Cu)": {"ang": [1.92], "bond_index_ICOBI": [0.91]}, "adsorbate Cl (which had bonds to 1 Ta) to surface Cu (which had bonds to 1 O)": {"ang": [2.17, 2.2, 2.22], "bond_index_ICOBI": [0.35, 0.3, 0.28]}}, "height_of_its_lowest_Cl_over_the_outermost_O_ang": 1.47, "its_most_changed_bonds_free_and_adsorbed_ang": {"Ta–Cl": [[2.319, 2.668], [2.267, 2.478], [2.267, 2.429], [2.267, 2.297]]}, "largest_move_in_the_slab_but_for_H_ang": {"Cu": 1.59}, "shortest_distance_to_its_periodic_images_ang": 7.12}, "parts_of_the_energy_eV": {"straining_the_slab": 1.44, "straining_the_adsorbate": 2.1, "joining_the_two_in_those_shapes": -7.04}, "rVV10's_term_within_the_whole_eV": -0.67, "bader_charges_e": {"net_on_the_adsorbate's_atoms": -0.2, "at_its_closest_bonds_before_and_after": {"adsorbate Ta (which had bonds to 5 Cl)": [2.56, 2.56], "surface O (which had bonds to 3 Cu)": [-1.08, -1.19], "adsorbate Cl (which had bonds to 1 Ta)": [-0.54, -0.58], "surface Cu (which had bonds to 1 O)": [0.32, 0.55]}}, "dipole_of_the_free_adsorbate_debye": 0.01, "shift_of_the_vacuum_level_on_adsorption_eV": 0.19, "vibrations": {"about": "Harmonic and unscaled. The slab is fixed but for atoms bonded to the adsorbate (unless 6.5 or more times as heavy as their partner), so some modes are partly the slab's. The zero-point change is with all of it fixed. The adsorbed list has only modes with over 12% of their kinetic energy on the adsorbate, so it may lack the Ta–O stretching against the surface, in which mostly the slab's lighter atom moves. Modes against the surface are rough, and those under 100 cm⁻¹ aren't listed.", "free_per_cm": [406, 405, 405, 365, 332, 188, 187, 167, 141, 141], "adsorbed_per_cm": [383, 377, 366, 336, 307, 285, 273, 250, 199, 192, 180, 170, 161, 140, 125, 117, 111, 104], "change_of_zero_point_energy_on_adsorption_eV": 0.02}, "other_relaxed_structures": [{"binding": "Its Ta is bonded to 1 O of the surface; 2 of its Cl are each bonded to 1 Cu of the surface.", "closest_bonds": ["adsorbate Ta (which had bonds to 5 Cl) to surface O (which had bonds to 3 Cu), 1.89 Å", "adsorbate Cl (which had bonds to 1 Ta) to surface Cu (which had bonds to 1 O), 2.15 Å"], "energy_from_the_same_zero_eV": -3.37}, {"binding": "It has become Cl5OTa (with O from the slab, bonded to the surface's Cu). Within the slab 4 Cu–O bonds opened and 1 Cu–O bond formed.", "energy_from_the_same_zero_eV": -2.69}], "structure": {"about": "In Å, from the slab's nearest atom, with z along the outward normal.", "cell_ang": [[11.965, 0.0, 0.0], [-5.982, 10.362, 0.0], [0.0, 0.0, 30.0]], "adsorbate": ["Ta -0.26 -0.20 1.90", "Cl 0.19 0.26 4.10", "Cl 1.07 -2.22 1.77", "Cl -1.81 1.74 1.75", "Cl 1.94 1.30 1.71", "Cl -2.08 -1.54 2.31"], "nearest_atoms_of_the_slab": ["O 0.00 0.00 0.00", "Cu 2.64 1.81 -0.29", "Cu -2.62 1.82 -0.29", "Cu 0.76 -2.96 -0.30", "Cu -1.60 -0.64 -0.70", "Cu 0.08 1.76 -0.77", "Cu 1.66 -0.48 -0.91", "Cu 3.42 -3.11 -0.40", "O -3.23 -1.50 -0.84", "Cu -3.27 -3.29 -0.38", "O 3.36 -1.31 -0.79", "O 3.29 -4.73 0.38", "Cu -1.35 4.68 -0.31", "O 0.06 3.62 -0.80", "Cu 1.77 -5.36 -0.36", "Cu 4.78 -0.19 -0.48", "Cu 1.53 4.59 -0.30", "Cu -4.51 -0.25 -0.46"]}}, "orbital_levels_from_the_vacuum_eV": {"about": "A thin slab's edges differ from a thick crystal's, and may be those of either face. An empty level within 1.2 eV of the vacuum is left out.", "r²SCAN+rVV10": {"clean_slab_over_the_whole_zone": {"highest_filled": -5.16, "lowest_empty": -4.29}, "free_adsorbate": {"highest_filled": -8.12, "lowest_empty": -4.33}, "with_the_adsorbate_on_the_mesh": {"highest_filled": -5.31, "lowest_empty": -4.98, "shares_of_those_on_the_adsorbate": [0.0, 0.91]}}, "HSE06": {"clean_slab_over_the_whole_zone": {"highest_filled": -5.8, "lowest_empty": -3.76}, "free_adsorbate": {"highest_filled": -8.75, "lowest_empty": -4.07}, "with_the_adsorbate_on_the_mesh": {"highest_filled": -5.82, "lowest_empty": -4.81, "shares_of_those_on_the_adsorbate": [0.0, 0.94]}}}, "notes_on_the_results": {"doubts": ["An atom of the slab more than 5 Å from the adsorbate moved by 0.7 Å, so the value may depend on the size of the cell."]}, "runs_below": "They are those on the slab with its adsorbate, and any that ran out of memory. The references' had like inputs, and are left out with their warnings. The first steps were stopped after six on purpose, which the DFT code can call a failure.", "run_times": ["relaxations with a learned potential, and not DFT (102 atoms): 39 s on one shared H100.", "search for poses with the learned potential PET-MAD-S 1.6.0 and D3 (102 atoms): 1,167 s on 16 vCPUs (AMD EPYC).", "r²SCAN+rVV10 first steps from several poses in the DFT code, 3 runs (102 atoms): 139 to 825 s each on 8 vCPUs (AMD EPYC, Intel Xeon).", "r²SCAN+rVV10 relaxation, 3 runs (102 atoms): 202 to 593 s each on 8 vCPUs (Intel Xeon).", "r²SCAN+rVV10 forces at displaced structures, for vibrations, in the DFT code (102 atoms): 6,254 s on 8 vCPUs (Intel Xeon).", "run in the DFT code that needed more memory, 3 runs: 220 to 1,156 s each on 8 vCPUs (AMD EPYC, Intel Xeon).", "r²SCAN+rVV10 single point, 2 runs (102 atoms): 267 to 300 s each on 16 vCPUs (AMD EPYC).", "r²SCAN+rVV10 single point (102 atoms): 199 s on 8 vCPUs (AMD EPYC).", "rev-vdW-DF2 and RPBE single points (102 atoms): 156 s on 8 vCPUs (Intel Xeon).", "HSE06 single point (102 atoms): 512 s on 8 vCPUs (AMD EPYC).", "ωB97M-V single point (102 atoms): 2,034 s on 16 vCPUs (AMD EPYC)."]}